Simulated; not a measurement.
{"formula": "TiPd6Te", "space_group": "P4/mmm", "property": "optical response and colour of a metal", "method": {"name": "r²SCAN", "program": "dft", "known_error": "In our tests on 21 metals, its reflectance near 633 nm missed the measured one by 4 percentage points in the median, but by 19 to 28 in copper, TiN and AuAl₂, and in an earlier test by 38 in VN."}, "notes": ["The spectrum is that of independent particles, without local fields or spin–orbit coupling. The free electrons' damping isn't calculated, but taken as 0.1 eV. The transitions between bands are smeared by 0.1 eV, and their lifetimes, which would smooth peaks and dips, are left out.", "A reflectance is a flat surface's at normal incidence, and the colour is that of its mirror reflection in daylight. They and ε are means over polarisations. The film is free-standing and has that mean ε, and the sunlight is AM1.5G. The sphere is far smaller than the wavelength, and a value for a range is a mean over photon energy. The dip is the lowest clear local minimum from 390 to 750 nm, and its place is only rough.", "The lowest plasmon is taken as the first energy at which ε₁ rises through zero with an ε₂ under 2, or under 5 if that zero is sharp."], "structure": {"cell": {"a": 3.965, "c": 8.046}, "sites": [["Ti", "1a", 0, 0, 0], ["Pd", "1c", 0.5, 0.5, 0], ["Pd", "1d", 0.5, 0.5, 0.5], ["Pd", "4i", 0, 0.5, 0.2316], ["Te", "1b", 0, 0, 0.5]], "relaxed_in": "r²SCAN", "starting_structure": "a calculated one from the Alexandria database"}, "values": {"unscreened_plasma_energy_of_free_electrons_eV": 3.6, "least_unscreened_plasma_energy_over_polarisations_eV": 3.29, "polarisation_of_plasmon_and_onset": "across c", "lowest_plasmon_eV": null, "interband_onset_eV": null, "reflectance_percent": {"450 nm": 58, "550 nm": 60, "633 nm": 60, "650 nm": 60}, "permittivity_at_633_nm": {"ε1": 0.52, "ε2": 31}, "dip_in_reflectance": {"wavelength_nm": 490, "reflectance_percent": 56}, "interband_ε2": {"0.5 eV": 71, "0.75 eV": 33, "1 eV": 26, "1.25 eV": 30, "1.5 eV": 33, "2 eV": 30, "3 eV": 19, "5 eV": 6.9}, "colour_CIELAB": {"L*": 81, "a*": 1, "b*": 1, "C*": 2}, "sunlight_absorbed_by_an_opaque_piece_percent": 40, "daylight_through_a_10_nm_film_percent": 17, "width_of_hyperbolic_range_eV": 0.0, "absorption_of_a_small_sphere_in_water_um2_per_um3": {"400 to 700 nm": 11, "700 to 1350 nm": 4.1}, "mean_interband_ε2_from_800_to_2500_nm": 34}, "ground_state": {"method": "r²SCAN", "program": "dft", "energy_above_hull_meV_per_atom": 60, "magnetic_order": "none"}, "notes_on_the_results": {"notes": ["The free electrons' plasma energy is 3.60 eV (3.7 across c and 3.3 along c). The plasmon is given for light polarised across c, where the crystal conducts best. That polarisation's ε₁ first rises through zero at 1.02 eV, but with an ε₂ of 21 that is too damped to count as a plasmon. That polarisation has no plasmon up to 24 eV.", "Up to 8 eV, the mean ε₂ of the transitions between bands has a local peak of 33 at 1.5 eV. For light polarised across c, the ε₂ of the transitions between bands is already over 1 at 0.3 eV, the lowest energy that is looked at, so no onset is given.", "At 633 nm, by axis, ε is 1.5 + 28i across c and −1.5 + 38i along c. Depending on the polarisation, it reflects 58% across c and 64% along c, a contrast of 6 points.", "The absorption of a small sphere of it in water has no strong, clear peak between 0.5 and 5 eV, but rises to 77 μm² per μm³ by 5 eV. The sphere's plasmon needs ε₁ near −3.5 and a small ε₂.", "From 0.61 eV to 1.01 eV, ε₁ is negative for one polarisation and positive for another, and that is the widest of several such stretches. But to count as hyperbolic it has to be larger in size than ε₂ in both, and no such range is 0.05 eV wide. Within that stretch it comes nearest at 0.86 eV, where ε is −13 + 28i across c and 18 + 37i along c."]}, "run_times": {"this_property": ["r²SCAN single point with independent-particle optics (8 atoms, 486 k-points, 143 bands, k·p interpolation between the k-points): 70 s on 4 vCPUs (AMD EPYC)."]}}